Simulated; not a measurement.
{"formula": "Ba2ZnBiSb", "space_group": "Cmc2_1", "property": "Seebeck coefficient against doping and temperature", "of": {"carriers": "electrons"}, "method": {"name": "Boltzmann equation at a constant relaxation time, on HSE06's bands with spin–orbit coupling, as our own script fitted them to its levels and r²SCAN's", "program": "The DFT code and BoltzTraP2 26.3.1", "known_error": "In our tests on five undoped semimetals at 300 K, it had the wrong sign in two, and missed the measured coefficients by 8 to 79 μV/K, while it gave another, Fe₂VAl, a false gap of about 1 eV. In later tests with the DFT code on ScAs and WSi₂, whose bands overlap by over 1 eV, it had the right signs, and missed their small coefficients by up to 7 μV/K. In our tests on 16 doped crystals with gaps under 1 eV in r²SCAN, it missed 66 measured coefficients by 20 μV/K in the median, and nine in ten by under 70. Our checks add no k-points between the lines that a note describes, so a value can occasionally be off by several times what they show, above all where many bands cross near an edge, as in a supercell."}, "notes": ["The undoped values hang on the gap, and the coefficient above all on the assumption that electrons and holes have the same relaxation time. At 300 K they hold only for a perfect crystal, since a real one's defects can outnumber so few carriers.", "Each mass is that of one parabolic band with as many electrons and the same conductivity or Seebeck coefficient. Those are of the electrons alone, and count the undoped crystal's own among them.", "The values without an axis are for grains of all orientations side by side.", "While one sign of carrier conducts, the coefficient depends on how the relaxation time changes with energy, and not on its length. The second set of values has scattering in proportion to the density of states, which in doped crystals missed measurements by more, nearly always falling short, and sometimes had the wrong sign.", "Doping only moves the Fermi level in the static crystal's bands, which is crude at 10²¹ per cm³. Phonon drag and polarons are left out, and whether the crystal can be so doped or so heated isn't calculated.", "The remaining notes are on the crystal's structure and ground state.", "The ground state's two gaps alone don't show whether spin–orbit coupling has inverted the bands.", "Without spin–orbit coupling, the gap in r²SCAN+rVV10 of a compound of Pb, Bi or Po can be far wider than the real one, as it is in PbTe and Bi₂Te₃.", "With spin–orbit coupling a gap in r²SCAN+rVV10 is usually too narrow, unless the bands are inverted, so it needn't be nearer the real one than the gap without."], "structure": {"cell": {"a": 4.851, "b": 18.226, "c": 8.313}, "sites": [["Ba", "4a", 0, 0.0302, 0], ["Ba", "4a", 0, 0.2066, 0.307], ["Zn", "4a", 0, 0.4148, 0.1421], ["Bi", "4a", 0, 0.1629, 0.7134], ["Sb", "4a", 0, 0.4379, 0.7938]], "relaxed_in": "r²SCAN+rVV10", "starting_structure": "a calculated one from the Open Quantum Materials Database"}, "values": {"net_doping_per_cm3": [1e+18, 1e+19, 1e+20, 1e+21], "seebeck_coefficient_microvolt_per_K": {"300 K": [-208, -83, -61, null], "600 K": [-217, -180, -112, null], "900 K": [-75, -210, -157, null]}, "seebeck_coefficient_with_scattering_by_density_of_states_microvolt_per_K": {"300 K": [-142, -15, 20, null], "600 K": [-195, -66, 23, null], "900 K": [-133, -109, -3, null]}, "seebeck_coefficient_by_axis_microvolt_per_K": {"a": {"300 K": [-209, -92, -95, null], "600 K": [-163, -231, -160, null], "900 K": [-46, -251, -205, null]}, "b": {"300 K": [-207, -76, -7, null], "600 K": [-218, -144, -35, null], "900 K": [-56, -153, -75, null]}, "c": {"300 K": [-206, -87, -53, null], "600 K": [-266, -177, -93, null], "900 K": [-139, -215, -130, null]}}, "conductivity_over_relaxation_time_1e18_per_ohm_m_s": {"300 K": [0.22, 1.5, 7.2, null], "600 K": [0.22, 1.2, 6.7, null], "900 K": [0.64, 1.1, 6.2, null]}, "conductivity_over_relaxation_time_by_axis_1e18_per_ohm_m_s": {"a": {"300 K": [0.16, 1.1, 9.5, null], "600 K": [0.2, 1.1, 9.5, null], "900 K": [0.79, 1.2, 9.4, null]}, "b": {"300 K": [0.27, 1.9, 5.0, null], "600 K": [0.25, 1.3, 4.3, null], "900 K": [0.59, 0.98, 3.6, null]}, "c": {"300 K": [0.22, 1.6, 7.2, null], "600 K": [0.21, 1.2, 6.5, null], "900 K": [0.54, 1.0, 5.5, null]}}, "undoped_seebeck_coefficient_microvolt_per_K": {"300 K": -150, "600 K": -76, "900 K": -42}, "undoped_seebeck_coefficient_with_scattering_by_density_of_states_microvolt_per_K": {"300 K": -385, "600 K": -203, "900 K": -130}, "undoped_seebeck_coefficient_by_axis_microvolt_per_K": {"a": {"300 K": 118, "600 K": 58, "900 K": -5}, "b": {"300 K": null, "600 K": -115, "900 K": -29}, "c": {"300 K": -388, "600 K": -201, "900 K": -112}}, "undoped_conductivity_over_relaxation_time_1e18_per_ohm_m_s": {"300 K": 0.0052, "600 K": 0.15, "900 K": 0.62}, "undoped_conductivity_over_relaxation_time_by_axis_1e18_per_ohm_m_s": {"a": {"300 K": 0.0055, "600 K": 0.17, "900 K": 0.79}, "b": {"300 K": null, "600 K": 0.16, "900 K": 0.57}, "c": {"300 K": 0.0042, "600 K": 0.13, "900 K": 0.51}}, "undoped_carriers_of_each_sign_per_cm3": {"300 K": 1.5e+16, "600 K": 6.6e+17, "900 K": 3.9e+18}, "fermi_level_above_the_conduction_band_bottom_eV": {"300 K": [0.01, 0.12, 0.29, null], "600 K": [-0.05, 0.08, 0.27, null], "900 K": [-0.07, 0.01, 0.23, null]}, "conductivity_mass_in_electron_masses": {"300 K": [0.13, 0.18, 0.39, null], "600 K": [0.19, 0.23, 0.42, null], "900 K": [0.3, 0.32, 0.46, null]}, "seebeck_mass_in_electron_masses": {"300 K": [0.1, 0.14, 0.45, null], "600 K": [0.15, 0.19, 0.45, null], "900 K": [0.26, 0.28, 0.47, null]}, "highest_power_factor_over_relaxation_time_1e10_W_per_m_K2_s": {"300 K": 3.3, "600 K": 10, "900 K": 18}, "doping_at_that_power_factor_per_cm3": {"300 K": 5e+20, "600 K": 3e+20, "900 K": 3e+20}, "seebeck_coefficient_at_that_power_factor_microvolt_per_K": {"300 K": -39, "600 K": -78, "900 K": -111}, "with_a_coefficient_of_at_least_100_microvolt_per_K": {"highest_power_factor_over_relaxation_time_1e10_W_per_m_K2_s": {"300 K": 1.1, "600 K": 9.5}, "doping_at_that_power_factor_per_cm3": {"300 K": 4e+18, "600 K": 2e+20}, "seebeck_coefficient_at_that_power_factor_microvolt_per_K": {"300 K": -120, "600 K": -100}}, "gap_of_these_bands_eV": 0.25}, "ground_state": {"method": "r²SCAN+rVV10", "program": "dft", "energy_above_hull_meV_per_atom": 60, "magnetic_order": "none"}, "notes_on_the_results": {"notes": ["The bands are r²SCAN's, corrected by a fit to HSE06's own levels at 36 k-points. Near the edges the fit misses a point that is left out of it by about 3 meV, on average.", "The bands have a gap of 0.25 eV, against a gap of 0.14 eV in r²SCAN with spin–orbit coupling. HSE06 was made self-consistent on a thin k-mesh, which can widen a narrow gap by about 0.05 eV.", "Within 0.3 eV of their bottom, the conduction bands have minima at Γ (one valley) and at the zone-boundary point k = (0, 1, 0) (one valley, 0.23 eV higher). Here k is in the reciprocal axes of the conventional cell. Valleys with a barrier of under 15 meV between them count as one. Where two bands cross, the interpolation can make the crossing look like a valley.", "The sums count the calculated bands' states within 1.2 eV of the band edges, with BoltzTraP2's limit on the Fermi function's argument (fd._FD_XMAX) set to 60. For the second set, our script finds the mean squared velocity at each energy in bins of 0.005 meV, on up to eight randomly shifted k-meshes.", "BoltzTraP2 interpolated the bands from 253 k-points that symmetry leaves distinct, and misses further points near the edges by about 1 meV. The crystal's lattice planes lie up to 9.1 Å apart, so each k-point near a band edge was put on a line of 16 across the zone, at right angles to those planes. As a check, the sums were repeated with lines of half as many, and with a Fourier series that is smoother from one line to the next, and on a coarser mesh of the interpolated bands, each time with other random shifts. That changes the given tables of Seebeck coefficients and conductivities by 5% or less, with a coefficient's size taken as at least 86 μV/K and at most 500. Any that it changes by over 5%, or doesn't give, is null, as is an axis's coefficient wherever its conductivity is. So is any mass or power factor that rests on one, or itself changes by over 10%, or whose best doping isn't settled.", "The undoped crystal's own electrons and holes change the coefficient by 10 μV/K or more up to 10¹⁸ per cm³ at 600 K and up to 10¹⁹ at 900 K, and the second set's often at heavier doping and lower temperature too. Those values hang on the gap, and on giving electrons and holes the same relaxation time.", "A Seebeck coefficient is also null where the Fermi level would lie over 0.5 eV beyond the gap, which wasn't calculated.", "The highest power factor is sought among the dopings of 10¹⁷ to 10²¹ per cm³ that give the coefficient the carriers' own sign, and leave the Fermi level within 0.5 eV of the gap. At 300 and 600 K its coefficient is under 100 μV/K in size, so the carriers' own conduction of heat would leave a poor thermoelectric."]}, "run_times": {"this_property": ["r²SCAN single point, 2 runs (10 atoms): 11 s (24 k-points) and 24 s (144 k-points) on 4 vCPUs (AMD EPYC).", "r²SCAN single point with band energies (10 atoms, 60 k-points, bands at 102 k-points): 23 s on 16 vCPUs (AMD EPYC).", "r²SCAN single point with band energies (10 atoms, 60 k-points, bands at 11 k-points): 22 s on 4 vCPUs (AMD EPYC).", "r²SCAN+SOC single point with band energies, 5 runs (10 atoms, 48 k-points): from 29 s (bands at 6 k-points) to 58 s (bands at 34 k-points) on 16 vCPUs, summing to 3.3 min.", "Gaussian-process model of a hybrid's correction to the bands, 3 runs: 1 s each on 4 vCPUs (AMD EPYC), summing to 3 s.", "HSE06+SOC single point with band energies, 2 runs (10 atoms, 12 k-points, light settings): 4.3 min (bands at 18 k-points) and 6.5 min (bands at 12 k-points) on 16 vCPUs.", "r²SCAN+SOC single point with band energies, 2 runs (10 atoms, 48 k-points, bands at 93 k-points): 88 to 89 s each on 16 vCPUs (Intel Xeon).", "BoltzTraP2, band interpolation and Boltzmann transport, 4 runs (10 atoms, 16 bands): from 18 s to 43 s (both of those: 253 irreducible k-points) on 4 vCPUs (Intel Xeon), summing to 2.0 min.", "BoltzTraP2, band interpolation and search for valleys (10 atoms, 16 bands, 73 irreducible k-points): 7 s on 4 vCPUs (Intel Xeon).", "Together these used 4.9 vCPU-hours."]}}